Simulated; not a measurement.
{"formula": "MgRuSbO6", "space_group": "P4_2nm", "property": "phonon spectrum", "method": {"name": "harmonic phonons by finite displacements in r²SCAN", "program": "The DFT code for the forces and phonopy 4.13 for the interpolation, with our own scripts for the force constants and sums", "known_error": "In our tests of r²SCAN on magnetic insulators, mostly with a U, the highest optical frequency at Γ, without any longitudinal shift, was typically 1% from the measured one and at worst 35% (17 crystals), and the entropy, which lacks the spins' part, up to 22% too low (4)."}, "notes": ["The force constants are from frozen waves at 6 distinct wavevectors, on a superlattice that is at least 9 Å across.", "The LO–TO splitting is from Born charges and ε∞ found by perturbation theory with PBEsol+U, on the crystal as relaxed in PBEsol+U, with a U of 3.5 eV on Ru, so the longitudinal modes and the highest frequency are less sure than the rest.", "On a superlattice under 10 Å across the displacements may be off by 5% or more, since it has few of the long waves on which they rest.", "The sums over the modes are given whether or not the crystal survives to each temperature, and leave out anharmonicity, thermal expansion and the spins' part.", "An instability between the calculated wavevectors could be missed, as could a weak one to a uniform strain.", "The Debye temperature is that of a Debye spectrum with the same mean frequency, and can lie far from the usual one, which rests on the sound waves.", "The dispersion's lines are in the reciprocal axes of the conventional cell, and run from Γ up to the wave that doubles the primitive cell. A point with * is interpolated, which is least sure for the lowest branches, and can make a real mode imaginary. At ζ = 0 the longitudinal modes have their shift for that direction. On a superlattice under 10 Å across, a low mode with * can be off by half or more, as one was in our test of HfVGe.", "The values leave out spin–orbit coupling.", "The remaining notes are on the crystal's structure and ground state.", "The magnetic orders were compared without spin–orbit coupling, which is strong on Ru, and can change which is lowest.", "r²SCAN can choose the wrong magnetic order, or give one to a crystal that really has none."], "caution": "The crystal's structure or ground state is in some doubt; see the notes after the results.", "values": {"has_imaginary_modes": false, "highest_frequency_cm-1": 791, "optical_frequencies_at_gamma_cm-1": [105, 108, 108, 182, 182, 186, 190, 230, 230, 255, 262, 277, 277, 284, 284, 301, 301, 319, 321, 323, 323, 342, 342, 366, 380, 394, 398, 447, 456, 456, 488, 488, 497, 497, 533, 533, 556, 556, 570, 575, 584, 584, 631, 631, 644, 645, 669, 698, 710, 769, 791], "frequencies_at_zone_boundary_cm-1": {"Z": [68, 68, 75, 75, 142, 142, 144, 144, 191, 191, 221, 221, 266, 266, 278, 278, 285, 285, 296, 296, 298, 298, 325, 325, 350, 350, 388, 388, 399, 399, 462, 462, 476, 476, 495, 495, 533, 533, 560, 560, 569, 569, 584, 584, 631, 631, 643, 643, 675, 675, 710, 710, 789, 789], "M": [102, 102, 126, 126, 144, 144, 156, 156, 183, 183, 252, 252, 255, 255, 279, 279, 283, 283, 290, 290, 292, 292, 330, 330, 361, 361, 380, 380, 389, 389, 461, 461, 492, 492, 507, 507, 514, 514, 516, 516, 536, 536, 559, 559, 593, 593, 629, 629, 701, 701, 745, 745, 763, 763], "A": [110, 110, 118, 118, 152, 152, 173, 185, 191, 191, 250, 251, 259, 262, 264, 264, 271, 284, 284, 284, 290, 291, 293, 293, 374, 374, 394, 394, 401, 402, 467, 467, 491, 491, 497, 497, 499, 510, 512, 522, 532, 549, 565, 565, 593, 593, 628, 628, 696, 704, 740, 747, 760, 768], "X": [122, 122, 154, 154, 165, 165, 170, 170, 189, 189, 218, 218, 249, 249, 252, 252, 278, 278, 302, 302, 306, 306, 335, 335, 344, 344, 380, 380, 402, 402, 442, 442, 480, 480, 507, 507, 521, 521, 531, 531, 540, 540, 598, 598, 633, 633, 641, 641, 695, 695, 742, 742, 778, 778], "R": [126, 126, 155, 155, 164, 164, 171, 171, 210, 210, 221, 221, 229, 229, 271, 271, 282, 282, 286, 286, 299, 299, 316, 316, 356, 356, 368, 368, 420, 420, 447, 447, 469, 469, 496, 496, 514, 514, 535, 535, 550, 550, 608, 608, 624, 624, 641, 641, 695, 695, 748, 748, 772, 772]}, "dispersion_cm-1": {"(ζ, 0, 0)": {"ζ = 0": [0, 0, 0, 105, 108, 109, 182, 182, 186, 190, 230, 238, 255, 262, 277, 278, 284, 284, 301, 319, 321, 322, 323, 325, 342, 366, 380, 384, 394, 398, 447, 456, 456, 488, 488, 497, 526, 533, 533, 556, 570, 571, 575, 584, 597, 631, 644, 645, 669, 698, 710, 748, 769, 791], "ζ = 1/4*": [70, 97, 110, 124, 130, 143, 167, 179, 189, 192, 222, 230, 251, 253, 271, 273, 286, 292, 293, 304, 316, 319, 319, 327, 340, 370, 374, 383, 391, 406, 440, 452, 473, 485, 493, 508, 521, 527, 529, 541, 545, 561, 594, 596, 607, 624, 640, 654, 693, 697, 707, 759, 766, 787], "ζ = 1/2": [122, 122, 154, 154, 165, 165, 170, 170, 189, 189, 218, 218, 249, 249, 252, 252, 278, 278, 302, 302, 306, 306, 335, 335, 344, 344, 380, 380, 402, 402, 442, 442, 480, 480, 507, 507, 521, 521, 531, 531, 540, 540, 598, 598, 633, 633, 641, 641, 695, 695, 742, 742, 778, 778]}, "(ζ, ζ, 0)": {"ζ = 0": [0, 0, 0, 105, 108, 109, 182, 182, 186, 190, 230, 238, 255, 262, 277, 278, 284, 284, 301, 319, 321, 322, 323, 325, 342, 366, 380, 384, 394, 398, 447, 456, 456, 488, 488, 497, 526, 533, 533, 556, 570, 571, 575, 584, 597, 631, 644, 645, 669, 698, 710, 748, 769, 791], "ζ = 1/4*": [75, 94, 122, 143, 155, 160, 172, 177, 186, 194, 195, 243, 248, 258, 259, 276, 283, 285, 292, 299, 303, 321, 327, 336, 336, 371, 372, 381, 387, 406, 438, 459, 476, 490, 497, 507, 511, 517, 523, 536, 554, 563, 567, 589, 616, 622, 629, 639, 693, 703, 720, 754, 769, 787], "ζ = 1/2": [102, 102, 126, 126, 144, 144, 156, 156, 183, 183, 252, 252, 255, 255, 279, 279, 283, 283, 290, 290, 292, 292, 330, 330, 361, 361, 380, 380, 389, 389, 461, 461, 492, 492, 507, 507, 514, 514, 516, 516, 536, 536, 559, 559, 593, 593, 629, 629, 701, 701, 745, 745, 763, 763]}, "(0, 0, ζ)": {"ζ = 0": [0, 0, 0, 105, 108, 108, 182, 182, 186, 190, 230, 230, 255, 262, 277, 277, 284, 284, 301, 301, 321, 322, 323, 323, 342, 342, 366, 380, 394, 399, 456, 456, 488, 488, 497, 497, 528, 533, 556, 556, 568, 575, 584, 584, 631, 631, 644, 645, 669, 670, 705, 710, 782, 791], "ζ = 1/4*": [37, 37, 76, 98, 98, 116, 171, 186, 186, 186, 226, 226, 247, 274, 277, 277, 284, 284, 299, 299, 302, 314, 325, 325, 345, 345, 380, 383, 393, 403, 458, 458, 483, 483, 496, 496, 530, 534, 558, 558, 568, 572, 584, 584, 631, 631, 643, 644, 672, 673, 706, 711, 785, 791], "ζ = 1/2": [68, 68, 75, 75, 142, 142, 144, 144, 191, 191, 221, 221, 266, 266, 278, 278, 285, 285, 296, 296, 298, 298, 325, 325, 350, 350, 388, 388, 399, 399, 462, 462, 476, 476, 495, 495, 533, 533, 560, 560, 569, 569, 584, 584, 631, 631, 643, 643, 675, 675, 710, 710, 789, 789]}}, "density_of_states": {"bin_width_cm-1": 40, "percent_of_modes": [0, 1, 3, 6, 8, 4, 8, 11, 5, 6, 3, 5, 8, 7, 5, 6, 2, 4, 3, 4]}, "mean_frequency_cm-1": 404, "mean_frequency_by_element_cm-1": {"Mg": 333, "Ru": 270, "Sb": 227, "O": 468}, "debye_temperature_of_the_mean_frequency_K": 775, "widest_gap_cm-1": 17, "branch_groups": [{"branches": 30, "range_cm-1": [0, 420], "kinetic_energy_percent": {"O": 47, "Sb": 18, "Mg": 18, "Ru": 17}}, {"branches": 18, "range_cm-1": [437, 655], "kinetic_energy_percent": {"O": 91}}, {"branches": 6, "range_cm-1": [669, 791], "kinetic_energy_percent": {"O": 95}}], "zero_point_energy_meV_per_atom": 75.2, "vibrational_free_energy_meV_per_atom": {"50 K": 75, "100 K": 74, "200 K": 68, "298 K": 55, "600 K": -19, "1000 K": -171}, "vibrational_entropy_J_per_K_mol_atoms": {"50 K": 0.5, "100 K": 2.8, "200 K": 9.4, "298 K": 15.7, "600 K": 30.2, "1000 K": 42.3}, "isochoric_heat_capacity_J_per_K_mol_atoms": {"50 K": 1.5, "100 K": 5.8, "200 K": 13.5, "298 K": 18.0, "600 K": 22.8, "1000 K": 24.1}, "isochoric_specific_heat_at_298_K_J_per_g_K": 0.473, "mean_on_site_force_constant_N_per_m": {"Mg": 175, "Ru": 568, "Sb": 512, "O": 237}, "rms_displacement_along_one_axis_at_298_K_Å": {"Mg": 0.068, "Ru": 0.05, "Sb": 0.052, "O": 0.073}, "rms_displacement_along_one_axis_at_0_K_Å": {"Mg": 0.049, "Ru": 0.029, "Sb": 0.029, "O": 0.053}, "rms_displacement_by_axis_at_298_K_Å": {"Mg": {"c": 0.06, "perpendicular to c": 0.072}, "Ru": {"c": 0.046, "perpendicular to c": 0.052}, "Sb": {"c": 0.048, "perpendicular to c": 0.054}, "O": {"c": 0.064, "perpendicular to c": 0.077}}}, "structure": {"cell": {"a": 4.647, "c": 9.152}, "sites": [["Mg", "2a", 0, 0, 0], ["Ru", "2a", 0, 0, 0.3308], ["Sb", "2a", 0, 0, 0.6684], ["O", "4c", 0.1878, 0.1878, 0.4971], ["O", "4c", 0.1969, 0.1969, 0.1738], ["O", "4c", 0.2012, 0.2012, 0.8288]], "relaxed_in": "r²SCAN", "starting_structure": "a calculated one from the Alexandria database"}, "ground_state": {"method": "r²SCAN", "program": "dft", "energy_above_hull_meV_per_atom": 40, "magnetic_order": "antiferromagnetic"}, "notes_on_the_results": {"notes": ["The optical frequencies at Γ are without the shift of the longitudinal modes, which takes none above the highest.", "The zone's boundary is listed only where a wave doubles the cell. The softest mode there has 40% of its kinetic energy on Sb, 32% on Ru and 22% on O, and moves the atoms mostly perpendicular to c.", "The forces are those of its calculated antiferromagnetic order at 0 K.", "The remaining notes are on the crystal's structure and ground state.", "Without a U, the gap in r²SCAN of a compound with moments on an open d shell can be several times too narrow."]}, "run_times": {"this_property": ["r²SCAN single point, 75 runs (spin-polarised): from 37 s (36 atoms, 256 k-points) to 7.8 min (72 atoms, 128 k-points) on 16 vCPUs (AMD EPYC), summing to 6.3 h.", "PBEsol+U single point (36 atoms, 32 k-points, spin-polarised): 27 s on 4 vCPUs (AMD EPYC).", "PBEsol+U single point, 2 runs (36 atoms, spin-polarised): 20 s (100 k-points) and 26 s (128 k-points) on 16 vCPUs (AMD EPYC).", "PBEsol+U relaxation (36 atoms, 75 k-points, spin-polarised, 6 steps): 24 s on 16 vCPUs (AMD EPYC).", "PBEsol+U single point with band energies, 2 runs (36 atoms, 100 k-points, spin-polarised): 26 s (bands at 10 k-points) and 33 s (bands at 34 k-points) on 16 vCPUs (AMD EPYC).", "PBEsol+U DFPT permittivity and Born charges with their ground state (36 atoms, 100 k-points, further k-points of its own for the field's response, spin-polarised): 89 s on 16 vCPUs (AMD EPYC).", "phonopy, phonon spectrum and thermal properties from given force constants (18 atoms): 4 s on 4 vCPUs (AMD EPYC).", "phonopy, phonon density of states from given force constants (18 atoms): 2 s on 4 vCPUs (AMD EPYC).", "phonopy, phonon dispersion from given force constants (18 atoms): 2 s on 4 vCPUs (AMD EPYC).", "Together these used 101 vCPU-hours."]}}